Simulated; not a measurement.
{"formula": "Rb2Mg2O3", "space_group": "P2_1/c", "property": "orbital make-up of the electronic states", "method": {"name": "r²SCAN, with Löwdin's projections of the states", "program": "our DFT code", "known_error": "In our tests on 61 crystals, our DFT code and VASP agreed within 0.05 eV on a centre and 1 point on a share nine times in ten, but another choice of orbitals often changes a share by 10 to 60% of itself, and typically moves a centre by 0.1 eV, or by 0.3 for an early metal's d and 0.7 for a metal's p."}, "notes": ["Our DFT code projects the states on free atoms' orbitals, made orthogonal by Löwdin's method, and our own script averages over energy, so counts and shares are approximate.", "A shell's centre is the mean energy of the middle 80% of its filled states, over all its element's atoms, and its marks are the means around their 10% and 90% points. Its count includes its share of the bonds, so a formally empty shell has one too.", "What a shell has below the lowest energy that is counted, as in the 2s bands of N, O and F, is left out, so its count can be short.", "Energies are from the valence-band top, and states are counted down to −12 eV, or −17 for Rb 4p. A shell may have gaps between its marks, so its centre is a mean and needn't be a level. Weight in a distant band can pull a mark far out, and the centre too.", "The shares of the highest filled and the lowest empty state are means over any states that are degenerate with them. Those within 0.3 eV can differ, since a flatter band nearby can outweigh that state.", "These states are calculated without spin–orbit coupling, which would split Rb 4p.", "The remaining notes are on the crystal's structure and ground state.", "The gap in r²SCAN is typically 20 to 30% too narrow, by our tests."], "caution": "Some of these results are doubtful; see the notes after them.", "structure": {"cell": {"a": 5.943, "b": 6.223, "c": 6.619, "beta": 113.26}, "sites": [["Rb", "4e", 0.1815, 0.1195, 0.4209], ["Mg", "4e", 0.3381, 0.6046, 0.5783], ["O", "2a", 0, 0, 0], ["O", "4e", 0.4161, 0.6496, 0.3053]], "relaxed_in": "r²SCAN", "starting_structure": "a calculated one from the Alexandria database"}, "values": {"filled_shells": {"Rb 4p": {"electrons_per_atom": 6.0, "centre_eV": -9.76, "lower_mark_eV": -10.6, "upper_mark_eV": -9.3}, "O 2p": {"electrons_per_atom": 5.5, "centre_eV": -1.13, "lower_mark_eV": -2.6, "upper_mark_eV": -0.2}}, "shares_within_0.3_eV_of_the_valence_band_top_percent": {"O 2p": 93, "the rest": 7}, "shares_within_0.3_eV_of_the_conduction_band_bottom_percent": {"O 2p": 3, "the rest": 97}, "shares_of_the_highest_filled_state_percent": {"O 2p": 93, "the rest": 7}, "shares_of_the_lowest_empty_state_percent": {"the rest": 100}}, "ground_state": {"method": "r²SCAN", "program": "our DFT code", "energy_above_hull_meV_per_atom": 66, "magnetic_order": "none"}, "notes_on_the_results": {"notes": ["The highest energy at which Rb 4p holds most of the states is −9.21 eV, and the next band begins 5.80 eV above that.", "The rest of the states lies in shells that aren't named, such as most elements' outer s, or in no orbital, as between the atoms. At the conduction-band bottom it is so large that the named shells are a poor description. Most metals' empty p shells aren't projected on, so their neighbours' counts and shares take in part of that weight.", "The remaining notes are on the crystal's structure and ground state.", "Learned potentials relaxed some other structures of this formula and put them higher, and DFT didn't calculate them, so one may still be lower."]}, "run_times": {"this_property": ["Our DFT code, r²SCAN single point with density of states (14 atoms, 80 k-points, 810-point k-mesh for the density of states): 25 s on 16 vCPUs (Intel Xeon)."]}}